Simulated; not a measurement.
{"formula": "GaV4Se8", "space_group": "F-43m", "property": "relaxed structure and ground state", "method": {"name": "r²SCAN", "program": "ABINIT 10.8.3", "in_general": "The crystal is relaxed with density functional theory in ABINIT, a plane-wave PAW code, using r²SCAN, a meta-GGA functional, with spin. DFT starts from a learned potential's guess (PET-MAD or PET-OMat) where that lies near the starting structure, and from the starting structure too where the guess goes far. A few collinear magnetic orders are tried wherever a moment survives, and the relaxation keeps the starting symmetry unless such an order lowers it. All this is at 0 K, for perfectly ordered crystals, without zero-point energy, spin–orbit coupling, a Hubbard U or long-range dispersion forces. ABINIT's PAW files are the JTH set, which was made with PBE.", "caveats": ["In our tests r²SCAN made most magnetic metals' net moments too large, a few by over half. A weak moment can be several times too large, and even a large one may not be real.", "The ground state's runs didn't search the filling of the open d or f shell, so a state of lower energy, perhaps with a gap, may have been missed."]}, "notes": ["In our tests r²SCAN made most magnetic metals' net moments too large, a few by over half. A weak moment can be several times too large, and even a large one may not be real."], "caution": "Some of these results are doubtful; see the notes after them.", "structure": {"cell": {"a": 10.207}, "sites": [["Ga", "4a", 0, 0, 0], ["V", "16e", 0.3959, 0.3959, 0.3959], ["Se", "16e", 0.1365, 0.1365, 0.1365], ["Se", "16e", 0.6308, 0.6308, 0.6308]], "relaxed_in": "r²SCAN", "starting_structure": "a measured one from the Crystallography Open Database", "before_relaxation": {"space_group": "F-43m", "cell": {"a": 10.135}, "sites": [["Ga", "4a", 0, 0, 0], ["V", "16e", 0.3966, 0.3966, 0.3966], ["Se", "16e", 0.1363, 0.1363, 0.1363], ["Se", "16e", 0.6322, 0.6322, 0.6322]]}}, "values": {"volume_Å3_per_atom": 20.45, "density_g_per_cm3": 5.65, "formation_energy_eV_per_atom": -0.92, "band_gap_eV": 0.0, "magnetic_order": "ferromagnetic", "net_spin_moment_μB_per_formula_unit": 5.0, "largest_atomic_spin_moment_μB": 1.28}, "measured": ["Measured at an unlisted temperature: a = 10.135 Å (Haeuseler et al., International Journal of Inorganic Materials 3, 409, 2001; COD 1526225). The relaxed volume is 2.1% larger. In the measured cell, the relaxed fractional coordinates put every atom within 0.03 Å of its measured place."], "notes_on_the_results": {"notes": ["Relaxed GaV₄Se₈: space group F-43m, 13 atoms in the primitive cell, 20.45 Å³ per atom, 5.65 g/cm³", "Neighbours: Ga has 4 Se at 2.41 Å [GaSe₄ tetrahedron]. V has 6 Se (3 at 2.43 and 3 at 2.69 Å) and 3 V at 3.01 Å [VSe₆ octahedron, uneven bonds, angles 75 to 102°]. Se1 has 1 Ga at 2.41 Å and 3 V at 2.69 Å. Se2 has 3 V at 2.43 Å.", "Formation energy: −0.920 eV per atom, from α-Ga (space group Cmce), bcc V (space group Im-3m) and trigonal Se (space group P3_121).", "Magnetism: ferromagnetic, with a net moment of 5.00 μB per formula unit (μ₀M = 0.219 T). The moments within atomic spheres, whose radii are about 0.4 of each atom's shortest bond and so grow with it, are V 1.28, Se1 −0.07, Se2 −0.13 μB.", "This is the lowest state found from six collinear starts. On the structure relaxed from parallel spins, rougher runs with fewer k-points give the states these energies in meV per V, by the share of V–V pairs that are opposed: parallel, 0; 2/3 at 3.01 Å, none at 4.21 Å and 2/3 at 6.28 Å, +100; 2/3 at 3.01 Å, 2/3 at 4.21 Å and 1/3 at 6.28 Å, +109; 2/3 at 3.01 Å, 2/3 at 4.21 Å and 2/3 at 6.28 Å, +114. With each relaxed and with the full k-points, the best other state lies 46 meV per V higher. The list leaves out further states, from +157 up.", "The V ions lie on a symmetry axis with their d level partly filled, and no run started from a Jahn–Teller distortion that alternates from ion to ion. So r²SCAN could have missed a gap that needs such a distortion, or an order of the orbitals or charges.", "Band gap (r²SCAN): none, or under 0.05 eV, as the valence and conduction bands touch or nearly do. They are at most 0.01 eV apart, and the search goes no further. The density of states at the Fermi level, averaged over about 0.1 eV, is 0.07 per eV per atom. Its spin polarisation is 70%, in favour of the minority spin. It is a half-metal: the majority spin has a gap of 1.04 eV, with the Fermi level 0.86 eV above the gap's lower edge. But the average reaches an edge of that gap, so the polarisation isn't a half-metal's 100% in the other spin, and the crystal may only be near one."]}, "run_times": {"this_calculation": ["ABINIT, r²SCAN single point, 11 runs: from 2.3 min (13 atoms, 5×5×5 k-mesh, light settings) to 71 min (26 atoms, 108 k-points, spin-polarised) on 16 vCPUs, summing to 4.3 h.", "The learned potential PET-OMat, finite-difference Hessian to precondition DFT's relaxation, 3 runs: from 12 s (13 atoms) to 16 s (26 atoms) on 4 vCPUs (AMD EPYC), summing to 40 s.", "ABINIT, r²SCAN relaxation, 3 runs (spin-polarised): from 18 min (13 atoms, 5×5×5 k-mesh, 4 steps) to 7.3 h (26 atoms, 36 k-points, 10 steps) on 16 vCPUs, summing to 10 h.", "ABINIT, r²SCAN single point with band energies (13 atoms, 6×6×6 k-mesh, bands at 91 k-points, spin-polarised): 19 min on 16 vCPUs (AMD EPYC).", "Together these used 233 vCPU-hours."]}}